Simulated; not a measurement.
{"formula": "Li4CoFeO6", "space_group": "P1", "property": "band gap", "method": {"name": "HSE06, without phonons or spin–orbit coupling", "program": "dft", "known_error": "In our tests on 44 magnetic insulators of 3d metals, HSE06 missed the measured gap, mostly an edge of absorption, by 0.7 eV on average, and was usually too wide."}, "notes": ["Whether the gap is direct is judged in the zone of the magnetic cell, which is twice as large as the crystal's primitive cell and folds its bands.", "The remaining notes are on the crystal's structure and ground state.", "r²SCAN+U can choose the wrong magnetic order, or give one to a crystal that really has none.", "With a U, an order of the d orbitals can distort a crystal far more than it really does."], "caution": "Some of these results are doubtful; see the notes after them.", "values": {"band_gap_eV": 2.0, "gap_type": "indirect", "least_direct_gap_eV": 2.07, "sizes_of_the_largest_moments_within_atomic_spheres_μB": {"Fe": 3.31, "Co": 0.9, "O": 0.17}}, "structure": {"cell": {"a": 4.887, "b": 4.896, "c": 4.97, "alpha": 71.47, "beta": 79.75, "gamma": 61.63}, "sites": [["Li", "1a", 0, 0, 0], ["Li", "1a", 0.0194, 0.4817, 0.5072], ["Li", "1a", 0.3196, 0.8452, 0.4994], ["Li", "1a", 0.6744, 0.1649, 0.4923], ["Co", "1a", 0.3283, 0.3287, 0.9986], ["Fe", "1a", 0.6653, 0.6675, 0.9983], ["O", "1a", 0.0022, 0.7145, 0.7773], ["O", "1a", 0.0189, 0.2643, 0.2354], ["O", "1a", 0.3441, 0.1002, 0.7658], ["O", "1a", 0.3589, 0.5663, 0.221], ["O", "1a", 0.6372, 0.9322, 0.2159], ["O", "1a", 0.639, 0.4367, 0.7745]], "relaxed_in": "r²SCAN+U (U = 2.3 eV on Co and 2.5 eV on Fe)", "starting_structure": "a calculated one from the Open Quantum Materials Database"}, "ground_state": {"method": "r²SCAN+U", "program": "dft", "energy_above_hull_meV_per_atom": 17, "band_gap_eV": 0.77, "magnetic_order": "antiferromagnetic"}, "notes_on_the_results": {"notes": ["HSE06's state is the lower of two that were found with the d or f orbitals filled differently, by 36 meV per atom.", "The remaining notes are on the crystal's structure and ground state.", "The crystal's relaxation began in space group C2 with 12 atoms in the primitive cell, and didn't keep that symmetry.", "The crystal lies 17 meV per atom above another structure of this formula, one built by analogy with a form of Li₄FeRhO₆, in space group C2."]}, "run_times": {"this_property": ["HSE06 single point with band energies, 2 runs (24 atoms, 48 k-points, bands at 5 k-points, spin-polarised): 2.9 to 3.4 min each on 16 vCPUs (Intel Xeon).", "PBEsol+U single point, 2 runs (24 atoms, 18 k-points, spin-polarised): 18 s each on 4 vCPUs (Intel Xeon).", "PBEsol+U search for the lowest filling of the orbitals (24 atoms, 18 k-points, spin-polarised, light settings): 2.0 min on 4 vCPUs (Intel Xeon).", "Together these used 1.8 vCPU-hours."]}}